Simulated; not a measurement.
{"formula": "TlMnF3", "space_group": "Pm-3m", "property": "band gap", "method": {"name": "HSE06, without phonons or spin–orbit coupling, but for the values that name the coupling", "program": "dft", "known_error": "In our tests on 44 magnetic insulators of 3d metals, HSE06 missed the measured gap, mostly an edge of absorption, by 0.7 eV on average, and was usually too wide."}, "notes": ["Whether the gap is direct is judged in the zone of the magnetic cell, which is twice as large as the crystal's primitive cell and folds its bands.", "Excitations within a partly filled d shell can absorb light far below this gap.", "That is with the moments along c, and is only an estimate, since a magnet's band edges may be other states in the two methods.", "The remaining notes are on the crystal's structure and ground state.", "r²SCAN+U can choose the wrong magnetic order, or give one to a crystal that really has none."], "structure": {"cell": {"a": 4.242}, "sites": [["Tl", "1a", 0, 0, 0], ["Mn", "1b", 0.5, 0.5, 0.5], ["F", "3c", 0, 0.5, 0.5]], "relaxed_in": "r²SCAN+U (U = 1.7 eV on Mn)", "starting_structure": "a calculated one from the Materials Project"}, "values": {"band_gap_eV": 4.39, "gap_type": "indirect", "least_direct_gap_eV": 4.47, "band_gap_with_spin_orbit_eV": 4.18, "sizes_of_the_largest_moments_within_atomic_spheres_μB": {"Mn": 4.27}}, "measured": ["Measured: ordered moment 4.9 μB (cubic perovskite, for Mn, 4.2 K, neutron diffraction)."], "ground_state": {"method": "r²SCAN+U", "program": "dft", "energy_above_hull_meV_per_atom": 0, "band_gap_eV": 3.41, "band_gap_with_spin_orbit_eV": 3.2, "magnetic_order": "antiferromagnetic"}, "notes_on_the_results": {"notes": ["The gap with spin–orbit coupling is HSE06's, less the 0.21 eV that the coupling takes from the gap in r²SCAN+U on this structure."]}, "run_times": {"this_property": ["HSE06 single point (10 atoms, 4×4×4 k-mesh, spin-polarised): 15 s on 16 vCPUs (AMD EPYC)."]}}